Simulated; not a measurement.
{"formula": "C10H20ClNO3", "space_group": "Cc", "property": "Bader charges", "method": {"name": "r²SCAN+rVV10, with Bader's analysis of the density", "program": "our DFT code", "known_error": "In our tests on over 100 crystals, our DFT code's and VASP's mean charges of an element differed by 0.01 e in the median, and by about 0.3 e at most, in perchlorates, where our DFT code's match a calculation with all the electrons."}, "notes": ["Sites are numbered by element in the order of the structure's list, and are given only where an element's atoms differ by 0.05 e or more.", "A Bader charge is not an oxidation state: in a salt it's usually smaller, and in an alloy it also counts how the atoms share the space.", "Our own script averages the atoms' charges, and gives any maximum of the density on a bond between two like atoms of a non-metal or metalloid to those atoms.", "The remaining notes are on the crystal's structure and ground state.", "In a crystal of molecules, the gap in r²SCAN+rVV10 was typically 35 to 45% narrower than by G₀W₀ in our tests."], "structure": {"cell": {"a": 12.145, "b": 8.098, "c": 12.39, "beta": 113.33}, "sites": [["C", "4a", 0, 0.0089, 0], ["C", "4a", 0.0087, 0.1452, 0.5764], ["C", "4a", 0.1328, 0.2187, 0.6118], ["C", "4a", 0.2648, 0.1575, 0.4051], ["C", "4a", 0.2779, 0.4523, 0.8903], ["C", "4a", 0.2863, 0.3061, 0.971], ["C", "4a", 0.3194, 0.2908, 0.2584], ["C", "4a", 0.3729, 0.4211, 0.4579], ["C", "4a", 0.4107, 0.2288, 0.0155], ["C", "4a", 0.4725, 0.1615, 0.4276], ["H", "4a", 0.0024, 0.0989, 0.6571], ["H", "4a", 0.0393, 0.2685, 0.9093], ["H", "4a", 0.0629, 0.0992, 0.057], ["H", "4a", 0.1841, 0.2311, 0.3823], ["H", "4a", 0.1882, 0.4934, 0.3588], ["H", "4a", 0.229, 0.3412, 0.2236], ["H", "4a", 0.2193, 0.2133, 0.9232], ["H", "4a", 0.2464, 0.0506, 0.3474], ["H", "4a", 0.2998, 0.1588, 0.6935], ["H", "4a", 0.2642, 0.3492, 0.0437], ["H", "4a", 0.2922, 0.4086, 0.8133], ["H", "4a", 0.299, 0.1205, 0.4969], ["H", "4a", 0.3203, 0.1725, 0.2169], ["H", "4a", 0.3594, 0.3821, 0.5363], ["H", "4a", 0.3817, 0.377, 0.2456], ["H", "4a", 0.4191, 0.1257, 0.0753], ["H", "4a", 0.4259, 0.1778, 0.9408], ["H", "4a", 0.4538, 0.0471, 0.3775], ["H", "4a", 0.5016, 0.1356, 0.521], ["H", "4a", 0.5007, 0.3815, 0.8608], ["O", "4a", 0.0382, 0.0206, 0.4075], ["O", "4a", 0.1538, 0.3544, 0.5829], ["O", "4a", 0.2175, 0.1143, 0.6782], ["N", "4a", 0.3589, 0.2597, 0.3872], ["Cl", "4a", 0.4701, 0.1922, 0.7283]], "relaxed_in": "r²SCAN+rVV10", "starting_structure": "a measured one from the Crystallography Open Database"}, "values": {"mean_charges_e": {"C": 0.32, "H": 0.11, "O": -1.22, "N": -1.02, "Cl": -0.76}, "charges_of_unlike_sites_e": {"C1": 0.55, "C2": 0.01, "C3": 1.67, "C4": 0.23, "C5": 0.0, "C6": 0.02, "C7": 0.24, "C8": 0.21, "C9": 0.01, "C10": 0.22, "H1": 0.04, "H2": 0.07, "H3": 0.05, "H4": 0.1, "H5": 0.04, "H6": 0.09, "H7": 0.01, "H8": 0.08, "H9": 0.62, "H10": 0.0, "H11": 0.02, "H12": 0.07, "H13": 0.07, "H14": 0.09, "H15": 0.07, "H16": 0.02, "H17": 0.02, "H18": 0.09, "H19": 0.1, "H20": 0.6, "O1": -1.18, "O2": -1.24, "O3": -1.23}, "mean_basin_volumes_Å3": {"C": 7.4, "H": 5.5, "O": 17.0, "N": 7.3, "Cl": 34.1}}, "ground_state": {"method": "r²SCAN+rVV10", "program": "our DFT code", "energy_above_hull_meV_per_atom": 129, "magnetic_order": "none"}, "notes_on_the_results": {"notes": ["The remaining notes are on the crystal's structure and ground state.", "Its volume ends 6% smaller than in the measured structure from which it began. The calculation leaves out thermal and zero-point expansion."]}, "run_times": {"this_property": ["Our DFT code, r²SCAN+rVV10 single point with Bader charges (70 atoms, 75 k-points): 55 s on 16 vCPUs (Intel Xeon)."]}}